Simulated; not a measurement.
{"formula": "ScPSe2S2", "space_group": "P-1", "property": "Seebeck coefficient against doping and temperature", "of": {"carriers": "holes"}, "method": {"name": "Boltzmann equation at a constant relaxation time, on r²SCAN's bands with spin–orbit coupling and without rVV10", "program": "The DFT code and BoltzTraP2 26.3.1", "known_error": "In our only tests with gaps over 1 eV in r²SCAN, on three oxides and TiCoSb, whose gaps reach 2.2 eV, it fell short of all 14 measured coefficients, typically by a third."}, "notes": ["BoltzTraP2 interpolated the bands from 554 k-points that symmetry leaves distinct, and misses further points near the edges by about 1 meV.", "Each mass is that of one parabolic band with as many holes and the same conductivity or Seebeck coefficient.", "The values without an axis are for grains of all orientations side by side. In so low a symmetry the axes are the conductivity's principal ones, which are found anew at each doping and temperature.", "While one sign of carrier conducts, the coefficient depends on how the relaxation time changes with energy, and not on its length. The second set of values has scattering in proportion to the density of states, which in doped crystals missed measurements by more, nearly always falling short, and sometimes had the wrong sign.", "Doping only moves the Fermi level in the static crystal's bands, which is crude at 10²¹ per cm³. Phonon drag and polarons are left out, and whether the crystal can be so doped or so heated isn't calculated.", "The remaining notes are on the crystal's structure and ground state.", "The gap in r²SCAN+rVV10 is typically 20 to 30% too narrow, by our tests."], "caution": "Some of these results are doubtful; see the notes after them.", "values": {"net_doping_per_cm3": [1e+18, 1e+19, 1e+20, 1e+21], "seebeck_coefficient_microvolt_per_K": {"300 K": [655, 457, 261, 90], "600 K": [740, 542, 344, 160], "900 K": [788, 591, 393, 202]}, "seebeck_coefficient_with_scattering_by_density_of_states_microvolt_per_K": {"300 K": [618, 419, 224, 45], "600 K": [692, 494, 297, 110], "900 K": [738, 545, 348, 159]}, "seebeck_coefficient_by_axis_microvolt_per_K": {"best conducting": {"300 K": [652, 454, 258, 86], "600 K": [736, 537, 340, 156], "900 K": [784, 586, 388, 197]}, "second": {"300 K": [669, 471, 274, 97], "600 K": [745, 547, 349, 160], "900 K": [789, 592, 394, 201]}, "third": {"300 K": [658, 460, 266, 116], "600 K": [772, 574, 378, 198], "900 K": [824, 630, 432, 239]}}, "conductivity_over_relaxation_time_1e18_per_ohm_m_s": {"300 K": [0.02, 0.2, 1.9, 15], "600 K": [0.015, 0.15, 1.4, 12], "900 K": [0.012, 0.12, 1.1, 10]}, "conductivity_over_relaxation_time_by_axis_1e18_per_ohm_m_s": {"best conducting": {"300 K": [0.046, 0.46, 4.5, 34], "600 K": [0.033, 0.33, 3.2, 28], "900 K": [0.026, 0.26, 2.6, 23]}, "second": {"300 K": [0.0094, 0.094, 0.94, 8.2], "600 K": [0.0076, 0.076, 0.75, 6.7], "900 K": [0.0061, 0.061, 0.6, 5.5]}, "third": {"300 K": [0.0035, 0.035, 0.34, 2.8], "600 K": [0.003, 0.03, 0.3, 2.8], "900 K": [0.0028, 0.028, 0.28, 2.8]}}, "undoped_seebeck_coefficient_microvolt_per_K": {"900 K": -292}, "undoped_seebeck_coefficient_with_scattering_by_density_of_states_microvolt_per_K": {"900 K": -762}, "undoped_seebeck_coefficient_by_axis_microvolt_per_K": {"best conducting": {"900 K": -180}, "second": {"900 K": -710}, "third": {"900 K": 593}}, "undoped_conductivity_over_relaxation_time_1e18_per_ohm_m_s": {"900 K": 0.00062}, "undoped_conductivity_over_relaxation_time_by_axis_1e18_per_ohm_m_s": {"best conducting": {"900 K": 0.0012}, "second": {"900 K": 0.00056}, "third": {"900 K": 0.00012}}, "undoped_carriers_of_each_sign_per_cm3": {"900 K": 1.8e+16}, "fermi_level_below_the_valence_band_top_eV": {"300 K": [-0.14, -0.08, -0.02, 0.08], "600 K": [-0.34, -0.22, -0.1, 0.04], "900 K": [-0.56, -0.38, -0.2, 0.0]}, "conductivity_mass_in_electron_masses": {"300 K": [1.4, 1.4, 1.5, 1.9], "600 K": [1.9, 1.9, 2.0, 2.3], "900 K": [2.4, 2.4, 2.5, 2.7]}, "seebeck_mass_in_electron_masses": {"300 K": [3.5, 3.5, 3.4, 3.2], "600 K": [3.4, 3.4, 3.4, 3.4], "900 K": [3.3, 3.3, 3.3, 3.2]}, "highest_power_factor_over_relaxation_time_1e10_W_per_m_K2_s": {"300 K": 16, "600 K": 32, "900 K": 42}, "doping_at_that_power_factor_per_cm3": {"300 K": 3e+20, "600 K": 9e+20, "900 K": 1e+21}, "seebeck_coefficient_at_that_power_factor_microvolt_per_K": {"300 K": 170, "600 K": 168, "900 K": 202}, "gap_of_these_bands_eV": 1.62}, "structure": {"cell": {"a": 6.4, "b": 6.719, "c": 6.862, "alpha": 83.04, "beta": 89.08, "gamma": 79.59}, "sites": [["Sc", "2i", 0.2113, 0.187, 0.0672], ["P", "2i", 0.317, 0.7793, 0.81], ["Se", "2i", 0.0702, 0.0563, 0.736], ["Se", "2i", 0.1186, 0.5475, 0.7796], ["S", "2i", 0.4111, 0.7853, 0.0946], ["S", "2i", 0.422, 0.2499, 0.3587]], "relaxed_in": "r²SCAN+rVV10", "starting_structure": "a calculated one from the Open Quantum Materials Database"}, "ground_state": {"method": "r²SCAN+rVV10", "program": "dft", "energy_above_hull_meV_per_atom": 10, "magnetic_order": "none"}, "notes_on_the_results": {"notes": ["The bands have a gap of 1.62 eV, against a gap of 1.64 eV without spin–orbit coupling.", "Within 0.3 eV of their top, the valence bands have maxima at Γ (one valley), at the zone-boundary point k = (0, 0, 0.5) (one valley, 0.09 eV lower), at the zone-boundary point k = (0, 0, 0.5) (one valley, 0.22 eV lower) and at the zone-boundary point k = (0.5, 0, 0) (one valley, 0.23 eV lower). Here k is in the reciprocal axes of the conventional cell. Valleys with a barrier of under 15 meV between them count as one.", "The undoped values hang on the gap, and the coefficient above all on the assumption that electrons and holes have the same relaxation time. At 900 K they hold only for a perfect crystal, since a real one's defects can outnumber so few carriers. At 900 K the coefficient can be tens of μV/K off, since the sums count no state over 18 kT from the Fermi level. At 300 and 600 K the gap is too wide for the sums to give them.", "The highest power factor is sought among the dopings of 10¹⁷ to 10²¹ per cm³ that give the coefficient the carriers' own sign, and leave the Fermi level within 0.5 eV of the gap. At 900 K it is still rising at one of those limits.", "The remaining notes are on the crystal's structure and ground state.", "Another structure of this formula, one from OQMD in space group P-1 too but with its atoms arranged differently, lies 6 meV per atom below the crystal."]}, "run_times": {"this_property": ["r²SCAN single point (12 atoms, 36 k-points): 10 s on 4 vCPUs (AMD EPYC).", "r²SCAN single point (12 atoms, 144 k-points): 10 s on 16 vCPUs (AMD EPYC).", "r²SCAN single point with band energies (12 atoms, 36 k-points, bands at 100 k-points): 14 s on 16 vCPUs (AMD EPYC).", "r²SCAN single point with band energies, 2 runs (12 atoms, 36 k-points): 13 s (bands at 15 k-points) and 16 s (bands at 24 k-points) on 4 vCPUs (AMD EPYC).", "r²SCAN+SOC single point with band energies, 3 runs (12 atoms, 36 k-points): from 21 s (bands at 74 k-points) to 1.7 min (bands at 266 k-points) on 16 vCPUs, summing to 3.0 min.", "BoltzTraP2, band interpolation and Boltzmann transport (12 atoms, 10 bands, 554 irreducible k-points): 6 s on 4 vCPUs (Intel Xeon).", "BoltzTraP2, band interpolation and search for valleys (12 atoms, 10 bands, 554 irreducible k-points): 4 s on 4 vCPUs (Intel Xeon).", "Together these used 57 vCPU-minutes."]}}